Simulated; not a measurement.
{"fragment": "HI", "formula": "HI", "covered_by": "(Cp)*, 3 in the cell, or 1.9 a nm²", "abbreviations": {"Cp": "cyclopentadienyl, C5H5"}, "face": "Rh(111)", "about": "Part of a network of reactions for the thermal atomic layer deposition of Rh on itself. The slab was cut from the crystal at rev-vdW-DF2's lattice (a = 3.811 Å), and is 6.6 Å thick, with its lowest 50% of atoms held. In rev-vdW-DF2's tests of this slab with Cl, CO and an adatom, a finer k-mesh than the energies' moved an energy of adsorption by up to 0.01 eV (0.6%), a wider cell (where the site was the same) by 0.04 eV (2.1%), and more held layers by 0.06 eV (3.0%), where the percentages are of those energies' mean size. The clean slab has no moment in rev-vdW-DF2, but r²SCAN+rVV10 has a magnetic state that is 3 meV an atom lower, which isn't used.", "method": "Plane-wave PAW DFT in our DFT code. rev-vdW-DF2 made the structures and vibrations, from starts that learned potentials proposed, and r²SCAN+rVV10, optB88-vdW and RPBE are single points on those structures. optB88-vdW is close kin to rev-vdW-DF2, so their agreement shows little. RPBE has no dispersion, so it binds large fragments too weakly, to the slab and to each other. A star marks what is adsorbed. Energies are electronic, with no zero-point energy unless they say so. PET-MAD ran with D3 dispersion. The slab is Rh100, with its lowest 50 atoms held, in a cell of 1.57 nm² by 22.5 Å, with a dipole correction. Its k-mesh is 2×2 shifted for structures and 3×3 for energies, which are extrapolated from a Gaussian smearing of 0.2 eV. Each energy had a search for lower electronic states. rev-vdW-DF2's also tested for a magnet, and the other methods have spin only where it found one. In a bond or a structure the slab's atoms are marked (s) and the layer's (l), and z is from the slab's highest atom under the layer alone. Atoms count as bonded within 1.22 times the sum of their covalent radii plus 0.1 Å, and hollows of different stacking aren't told apart. Wavenumbers are with the slab held still, so by the reduced mass the stretch of a bond to one of its atoms is too low, by up to about half where that atom is much the lighter. The layer is held still too, so the stretch of a heavy atom's bond to one of its light atoms can be several times too low. The layer's copies are spectators, and whatever the equation names is added to them. Every structure has that same count, which stay whole on the slab but are arranged anew, and its energy is taken against the layer alone, as its own search arranged it, which needn't be the lowest way. What is added can squeeze the spectators into the rest of a small cell, which can cost more than on a wide face at this coverage. Only a metal atom that is added, bare or in a complex, may bond to spectators, and not if one of its ligands is their like. Any other bond to one counts as another species, and so as another step. Whether such a layer would form, or last at a process's temperature, isn't tested here.", "the_layer_alone_in_rev-vdW-DF2": {"copies_by_their_bonds": {"C to 1 Rh (×5)": 3}}, "known_errors": ["Against 9 binding energies of H, O and small molecules on Ru, Rh and Ir, derived from measurements, the mean absolute error was 0.33 eV (29% of the mean size) in rev-vdW-DF2, 0.49 (43%) in r²SCAN+rVV10, 0.33 (29%) in optB88-vdW and 0.29 (25%) in RPBE. In rev-vdW-DF2, all of them were too strong. RPBE's error is mostly that of NH₃ and two alkanes, which it binds too weakly or not at all. In rev-vdW-DF2, 7 differences between them of over 0.2 eV (0.61 on average) were 25% off, and 100% had the right sign. So rev-vdW-DF2 missed our pass mark (0.2 eV and 25%, with differences under 50% off and 85% right in sign). Trends between faces are barely tested. No measured case had a halogen, a precursor or a large ligand, or was on Mo or a compound.", "That check is of clean faces. Among spectators only two values were checked, water's binding among O on Ru and CO's barrier to burning among O on Rh (with 0.44 of a layer, against the measured 0.5), and the mean absolute error was 0.18 eV (20% of the mean size) in rev-vdW-DF2, 0.33 (37%) in r²SCAN+rVV10, 0.18 (21%) in optB88-vdW and 0.27 (30%) in RPBE. These are too few for a pass.", "A lower arrangement may exist. A fragment that is no step's reactant has seldom had such a start.", "Of 161 random states and tops on covered faces, a search twice as long from another seed found one lower by over 0.1 eV for 29 (18%), by 1.12 eV at most, and only a higher one for 25. It found one for 1 of the 2 that had none.", "In 14 random cases with no spin in the narrower cells, VASP's r²SCAN+rVV10 gave the saddles' heights over their two ends within 0.008 eV of this program's on average (1.0% of their mean size), and 0.04 eV at worst."], "search": "The learned potential PET-MAD relaxed 73 starts, and then 32 changes to the lowest. Some were set aside, as it broke up (48 starts). Another learned potential relaxed the lowest again. DFT relaxed 4 of the proposed structures.", "reaction": "HI(g) → HI*", "its_energy_eV": {"covered": {"rev-vdW-DF2": -0.63, "r²SCAN+rVV10": -0.75, "optB88-vdW": -0.64, "RPBE": 0.14, "range": "0.89 eV, 165% of their mean size (0.12 eV without RPBE)", "signs": "differ, but only by RPBE's"}, "clean": {"rev-vdW-DF2": -0.76, "r²SCAN+rVV10": -0.9, "optB88-vdW": -0.77, "RPBE": -0.15}}, "rise_from_the_clean_face_eV": {"rev-vdW-DF2": 0.13, "r²SCAN+rVV10": 0.15, "optB88-vdW": 0.12, "RPBE": 0.29, "range": "0.17 eV, 99% of their mean size (0.03 eV without RPBE)", "signs": "agree"}, "in_rev-vdW-DF2": {"bonded": "I to 1 Rh", "bonded_on_the_clean_face": "I to 1 Rh", "bonds_to_the_slab_Å": {"I1–Rh(s)": [2.64]}, "own_bonds_Å": {"I1–H2": 1.69}, "bader_charge_e": 0.08, "bader_charges_e": {"I1": 0.18, "H2": -0.1}, "work_function_eV": {"the_layer_alone": 4.02, "with_it": 3.91}, "wavenumbers_cm-1": "15 22 93 109 363 1794", "to_the_nearest_spectators_Å": ["I1–H(l) 3.80", "I1–H(l) 4.20", "I1–H(l) 4.44"], "structure_Å": "I1 0.00 0.00 2.45; H2 -0.22 1.39 3.38; Rh(s) -0.23 0.67 -0.09; H(l) 3.72 0.77 2.37; H(l) -1.51 -3.92 2.39; H(l) 2.52 -3.66 2.51"}, "notes": ["Some of the clean face's values are from a cell of another width."], "doubts": ["Some of these results are doubtful; see the notes after them."], "notes_on_the_results": {"doubts": ["In rev-vdW-DF2 1 of 2 starts of HI* on the clean face didn't stay as they were. The lowest of those became H* + I*, 1.99 eV below the given state, which may be short-lived."]}, "run_times": ["a search for a fragment's layers with the learned potential PET-MAD (160 atoms): 1,438 s on 16 vCPUs (AMD EPYC).", "anneals by molecular dynamics, and relaxations with a learned potential, and not DFT (130 atoms): 100 s on one shared H100.", "relaxations with a learned potential, and not DFT, 2 runs (130 to 132 atoms): 1 to 2 s each on one shared H100.", "rev-vdW-DF2 relaxation of a slab in our DFT code, 9 runs (130 to 132 atoms): 116 to 367 s each on 16 vCPUs (AMD EPYC, Intel Xeon).", "rev-vdW-DF2 single point on a slab in our DFT code, with a search for lower electronic states, 5 runs (130 to 132 atoms): 82 to 1,335 s each on 16 vCPUs (AMD EPYC, Intel Xeon).", "a search for a fragment's poses with the learned potential PET-MAD (102 atoms): 265 s on 16 vCPUs (Intel Xeon).", "a search for a fragment's poses among spectators with the learned potential PET-MAD (132 atoms): 508 s on 16 vCPUs (AMD EPYC).", "r²SCAN+rVV10 single point on a slab in our DFT code, with a search for lower electronic states, 2 runs (130 to 132 atoms): 442 to 608 s each on 16 vCPUs (AMD EPYC, Intel Xeon).", "optB88-vdW single point on a slab in our DFT code, with a search for lower electronic states, 2 runs (130 to 132 atoms): 140 to 199 s each on 16 vCPUs (AMD EPYC, Intel Xeon).", "RPBE single point on a slab in our DFT code, with a search for lower electronic states, 2 runs (130 to 132 atoms): 123 to 138 s each on 16 vCPUs (AMD EPYC, Intel Xeon).", "rev-vdW-DF2 force constants of an adsorbate by finite differences in our DFT code (132 atoms): 436 s on 16 vCPUs (Intel Xeon)."]}